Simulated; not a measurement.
{"formula": "MnCr2TaO8", "space_group": "Cmmm", "property": "electric field gradients and quadrupole couplings", "method": {"name": "r²SCAN+U (U = 1.7 eV on Mn and 1 eV on Cr)", "program": "dft", "known_error": "In our tests on 74 crystals, none a known magnet or with a U, 83 quadrupole couplings lay typically 10% from the measured ones, but small ones can be far off, and in four salts with nearly degenerate d orbitals Fe's Mössbauer splittings were mostly 1.6 to 3 times too large."}, "notes": ["The gradients are for atoms at rest. Vzz is the tensor's principal value of largest size. A coupling is the size of eQVzz/h, for the isotope's tabulated quadrupole moment Q (Stone, IAEA, INDC(NDS)-0833, 2021). A site's number counts its element's sites in the structure's order.", "Spin–orbit coupling is left out, which can move the gradients at and beside Ta. In our tests it moved some heavy elements' by next to nothing, and Bi's in Bi₂Se₃ by over half.", "The remaining notes are on the crystal's structure and ground state.", "In our tests on oxides, the gap in r²SCAN with a U missed measured ones by 0.5 eV on average, and was about as often too wide as too narrow.", "r²SCAN+U can choose the wrong magnetic order, or give one to a crystal that really has none."], "caution": "Some of these results are doubtful; see the notes after them.", "structure": {"cell": {"a": 6.382, "b": 6.441, "c": 5.921}, "sites": [["Mn", "2a", 0, 0, 0], ["Cr", "4l", 0, 0.5, 0.2427], ["Ta", "2d", 0, 0, 0.5], ["O", "4g", 0.3017, 0, 0], ["O", "4h", 0.3087, 0, 0.5], ["O", "8n", 0, 0.1955, 0.2431]], "relaxed_in": "r²SCAN+U (U = 1.7 eV on Mn and 1 eV on Cr)", "starting_structure": "a calculated one from the Alexandria database"}, "values": {"sites": {"Mn": {"Vzz_1e21_V_per_m2": 0.86, "asymmetry": 0.83, "Vzz_axis": "along c", "isotope": "55Mn", "quadrupole_coupling_size_MHz": 6.83, "highest_NQR_line_MHz": 1.86}, "Cr": {"Vzz_1e21_V_per_m2": -4.79, "asymmetry": 0.77, "isotope": "53Cr", "quadrupole_coupling_size_MHz": 17.4, "highest_NQR_line_MHz": 9.51}, "Ta": {"Vzz_1e21_V_per_m2": 25.3, "asymmetry": 0.1, "isotope": "181Ta", "quadrupole_coupling_size_MHz": 1937, "highest_NQR_line_MHz": 415}, "O1": {"Vzz_1e21_V_per_m2": 8.37, "asymmetry": 0.86, "isotope": "17O", "quadrupole_coupling_size_MHz": 5.18, "highest_NQR_line_MHz": 1.4}, "O2": {"Vzz_1e21_V_per_m2": -4.08, "asymmetry": 0.48, "isotope": "17O", "quadrupole_coupling_size_MHz": 2.53, "highest_NQR_line_MHz": 0.728}, "O3": {"Vzz_1e21_V_per_m2": 7.65, "asymmetry": 0.83, "isotope": "17O", "quadrupole_coupling_size_MHz": 4.74, "highest_NQR_line_MHz": 1.29}}}, "ground_state": {"method": "r²SCAN+U", "program": "dft", "energy_above_hull_meV_per_atom": 32, "magnetic_order": "antiferromagnetic", "kind_of_order_is_decided_in_this_method": false}, "notes_on_the_results": {"notes": ["By Löwdin's projections, Mn's d orbitals hold 4.96 electrons, and dxy + dx²−y² − (dxz + dyz)/2 − dz² is +0.06, with z along the axis of Vzz. These counts move charge from anions to cations, so they compare only between sites with like neighbours, and to about 0.03 electron. A positive imbalance makes Vzz more positive, but uneven p orbitals, which aren't counted, often outweigh it.", "The gradients are those of the magnetic state, whose order, uneven filling of the orbitals or slight distortion can give a site a gradient or an asymmetry that the structure's symmetry forbids. Where it makes a site's atoms differ, the largest is given. Vzz runs from +3.09 to +8.37 at O1 and from −4.08 to −2.10 at O2. An NQR line leaves out the hyperfine field of that order, which would split it.", "Where the asymmetry is near 1, Vzz's sign and axis say little.", "The remaining notes are on the crystal's structure and ground state.", "The magnetic order is undecided, since the lowest states are too close to rank with confidence.", "The gap depends on the order: in r²SCAN+U and on the same k-points, another state, with a net moment of 2.0 μB per formula unit, has no gap.", "In its magnetic order, a distortion strains the crystal by up to 0.2% and shifts atoms by up to 0.04 Å, which is averaged out in the structure that is given.", "The electrons with a U may settle in several states, and this is the lowest that a search found in this cell."]}, "run_times": {"this_property": ["r²SCAN+U single point with electric field gradients (24 atoms, 384 k-points, spin-polarised): 2.5 min on 16 vCPUs (AMD EPYC).", "r²SCAN+U single point (24 atoms, 384 k-points, spin-polarised): 3.0 min on 16 vCPUs (AMD EPYC).", "Together these used 88 vCPU-minutes."]}}